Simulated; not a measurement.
{"formula": "Ba2GaAlTe5", "space_group": "Cmc2_1", "property": "band gap", "method": {"name": "HSE06, without phonons or spin–orbit coupling, but for the values that name the coupling", "program": "dft", "known_error": "In our tests on 150 semiconductors to which it gave 1 to 4 eV, HSE06 missed the measured gap by 0.3 eV on average, and was up to about 1 eV too narrow in ionic ones."}, "notes": ["The change that spin–orbit coupling makes to the gap is from HSE06 made self-consistent with it.", "In our tests on 16 gaps under 4 eV, HSE06 with the coupling was 0.2 eV narrower than measured on average, and it can be 1 eV narrower in an ionic crystal.", "Coordinates of k are in the reciprocal axes of the conventional cell."], "values": {"band_gap_eV": 1.19, "gap_type": "indirect", "valence_top_at": "Γ", "conduction_bottom_at": "zone-boundary point k = (0, 1, 0)", "least_direct_gap_eV": 1.24, "least_direct_gap_at": "Γ", "band_gap_with_spin_orbit_eV": 0.96, "least_direct_gap_with_spin_orbit_eV": 1.01}, "structure": {"cell": {"a": 4.262, "b": 20.997, "c": 13.635}, "sites": [["Ba", "4a", 0, 0.1175, 0], ["Ba", "4a", 0, 0.1227, 0.389], ["Ga", "4a", 0, 0.4354, 0.2368], ["Al", "4a", 0, 0.2284, 0.6645], ["Te", "4a", 0, 0.0405, 0.628], ["Te", "4a", 0, 0.2831, 0.0305], ["Te", "4a", 0, 0.3129, 0.2971], ["Te", "4a", 0, 0.3511, 0.6939], ["Te", "4a", 0, 0.4947, 0.4033]], "relaxed_in": "r²SCAN+rVV10", "starting_structure": "a calculated one from the Alexandria database"}, "ground_state": {"method": "r²SCAN+rVV10", "program": "dft", "energy_above_hull_meV_per_atom": 76, "band_gap_eV": 0.83, "band_gap_with_spin_orbit_eV": 0.65, "magnetic_order": "none"}, "notes_on_the_results": {"notes": ["At their nearest, the two edges' k-points lie 0.30 Å⁻¹ apart."]}, "run_times": {"this_property": ["HSE06 single point with band energies (18 atoms, 20 k-points, bands at 5 k-points): 59 s on 32 vCPUs (Intel Xeon).", "HSE06 single point with band energies (18 atoms, 10 k-points, bands at 2 k-points): 30 s on 16 vCPUs (Intel Xeon).", "HSE06+SOC single point with band energies (18 atoms, 10 k-points, bands at 2 k-points): 4.5 min on 32 vCPUs (Intel Xeon).", "Together these used 3.1 vCPU-hours."]}}